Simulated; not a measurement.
{"formula": "CuSnSbS4", "space_group": "Imma", "property": "surface energy and work function", "of": {"face": "(0 1 1)", "terminations": ["Sn, with Cu at 0.74 Å beneath it as cut", "Cu, with 4 S at 0.77 Å beneath it as cut"]}, "method": {"name": "r²SCAN on a slab", "program": "dft", "known_error": "In our r²SCAN tests, work functions were 0.2 eV too low on average and up to 0.7 (37 faces of 16 crystals), and five elements' mean surface energies within 21% of measurement; compounds' are untested."}, "notes": ["The surface stress is rough: in our test on one face of a metal, it went from 0.8 to 1.9 N/m with the mesh and the thickness.", "The cut breaks 6.1 Sn–S (2.59 to 2.64 Å) and 4.1 Cu–S (2.29 Å) bonds per nm², for the two new faces together.", "The slab's two sides differ, so its energy and stress are their means, and any pair of numbers is in the order of the terminations.", "The slab is bare and stoichiometric. A learned potential (PET-OMat) chose its cut and starting positions, from which r²SCAN relaxed it, with its middle held. A reconstruction may have been missed, and no other thickness was tried.", "The values leave out spin–orbit coupling.", "The remaining notes are on the crystal's structure and ground state.", "r²SCAN puts Cu's and Ag's filled d levels too high, so such a compound's gap is typically 0.6 to 1.1 eV too narrow, and can close."], "caution": "Some of these results are doubtful; see the notes after them.", "structure": {"cell": {"a": 7.512, "b": 7.683, "c": 10.589}, "sites": [["Cu", "4e", 0, 0.25, 0.6316], ["Sn", "4a", 0, 0, 0], ["Sb", "4c", 0.25, 0.25, 0.25], ["S", "8h", 0, 0.0059, 0.7557], ["S", "8i", 0.2415, 0.25, 0.9916]], "relaxed_in": "r²SCAN", "starting_structure": "a calculated one from the Alexandria database", "slab": {"atoms": 28, "thickness_A": 12.4, "surface_cell": {"a": 7.51, "b": 7.54, "gamma": 60.1}}}, "values": {"mean_surface_energy_J_per_m2": 0.2, "work_function_eV": [4.07, 5.72], "mean_tensile_surface_stress_averaged_over_directions_N_per_m": 0.4, "outer_atoms_move_out_from_slab_middle_A": [{"Sn": 0.07}, {"Cu": -1.28}]}, "ground_state": {"method": "r²SCAN", "program": "dft", "energy_above_hull_meV_per_atom": 64, "magnetic_order": "none"}, "notes_on_the_results": {"notes": ["Relaxing moves Cu atoms by up to 1.3 Å, so the values are of a face that has rearranged, and may no longer end as it was cut.", "The atoms of so soft a crystal can stay where the learned potential left them, with forces under the limit, so the outer atoms' moves are unsure.", "Another cut of this face gives 0.19 J/m²."]}, "run_times": {"this_property": ["The learned potential PET-OMat, first guess at the structure, which DFT may not use (14 atoms): 11 s on 4 vCPUs (Intel Xeon).", "The learned potential PET-OMat, screening and relaxations of candidate slabs, 3 runs (at most 112 atoms): from 73 s (1 face) to 6.7 min (12 faces) on 16 vCPUs (AMD EPYC), summing to 9.2 min.", "r²SCAN relaxation in a fixed cell, 5 runs (cell with vacuum): from 34 s (28 atoms, 25 k-points, 5 steps) to 3.5 min (56 atoms, 15 k-points, 10 steps) on 16 vCPUs (AMD EPYC), summing to 7.9 min.", "r²SCAN single point, 10 runs: from 36 s (14 atoms, 832 k-points) to 2.2 min (56 atoms, 40 k-points, cell with vacuum) on 16 vCPUs (AMD EPYC), summing to 15 min.", "r²SCAN single point with band energies, 2 runs (cell with vacuum): 55 s (28 atoms, 64 k-points, bands at 20 k-points) and 3.7 min (56 atoms, 32 k-points, bands at 17 k-points) on 16 vCPUs (AMD EPYC).", "Together these used 9.9 vCPU-hours.", "These runs were for 5 cuts of its faces together."]}}